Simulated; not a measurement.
{"formula": "NiRu2Ir3", "space_group": "C2/m", "property": "Mössbauer parameters", "of": {"nucleus": "193Ir"}, "method": {"name": "r²SCAN", "program": "dft", "known_error": "These runs use's own PAW data, which differ from the ground state's."}, "notes": ["Spin–orbit coupling is left out, which can move the gradients at and beside Ir. In our tests it moved some heavy elements' by next to nothing, and Bi's in Bi₂Se₃ by over half.", "Where the asymmetry is near 1, the signs and Vzz's axis say little."], "caution": "Some of these results are doubtful; see the notes after them.", "values": {"sites": {"Ir1": {"isomer_shift_mm_per_s": 0.61, "quadrupole_splitting_mm_per_s": -1.19, "Vzz_1e21_V_per_m2": -6.98, "asymmetry": 0.81, "Vzz_axis": "at 45° to its shortest bond (to Ir)"}, "Ir2": {"isomer_shift_mm_per_s": 0.7, "quadrupole_splitting_mm_per_s": 0.84, "Vzz_1e21_V_per_m2": 5.36, "asymmetry": 0.24, "Vzz_axis": "at 90° to its shortest bond (to Ir)"}}, "mean_isomer_shift_mm_per_s": 0.67}, "structure": {"cell": {"a": 4.631, "b": 7.994, "c": 4.625, "beta": 109.58}, "sites": [["Ni", "2a", 0, 0, 0], ["Ru", "4g", 0, 0.3308, 0], ["Ir", "2d", 0, 0.5, 0.5], ["Ir", "4h", 0, 0.1658, 0.5]], "relaxed_in": "r²SCAN", "starting_structure": "a calculated one from the Alexandria database"}, "ground_state": {"method": "r²SCAN", "program": "dft", "energy_above_hull_meV_per_atom": 52, "magnetic_order": "none"}, "notes_on_the_results": {"notes": ["The parameters are for atoms at rest. Velocities are for the γ ray of 73 keV. The splitting has the sign of eQVzz, for the ground level's tabulated quadrupole moment Q of +751 mb (Stone, IAEA, INDC(NDS)-0833, 2021). A site's number counts its element's sites in the structure's order.", "At Ir1, a coarser mesh of k-points changes the quadrupole splitting by 0.07 mm/s.", "At Ir2, a coarser mesh of k-points changes the quadrupole splitting by 0.07 mm/s.", "By Löwdin's projections in the DFT code, Ir1's d orbitals hold 7.87 electrons, and dxy + dx²−y² − (dxz + dyz)/2 − dz² is −0.02, with z along the axis of Vzz; Ir2's d orbitals hold 7.85 electrons, and dxy + dx²−y² − (dxz + dyz)/2 − dz² is −0.05, with z along the axis of Vzz. These counts move charge from anions to cations, so they compare only between sites with like neighbours, and to about 0.03 electron. A positive imbalance makes Vzz more positive, but uneven p orbitals, which aren't counted, often outweigh it.", "The isomer shift is against Ir metal, from the density at the nucleus by a straight line that is fitted to the measured shifts of 7 sites. So few sites make the known error itself unsure, and five of them are complex ions, which we calculated in salts of our own choice."]}, "run_times": {"this_property": ["r²SCAN single point with electric field gradients (6 atoms, 5,184 k-points): 84 s on 16 vCPUs (Intel Xeon).", "r²SCAN single point with electric field gradients on a coarser k-mesh as a check (6 atoms, 2,304 k-points): 1.8 min on 4 vCPUs (Intel Xeon).", "r²SCAN single point (6 atoms, 1,152 k-points): 68 s on 4 vCPUs (Intel Xeon).", "Together these used 34 vCPU-minutes."]}}